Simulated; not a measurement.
{"material": "amorphous AlN on InGaAs₂", "family": "amorphous insulators on silicon, germanium and other cubic channels", "design": {"channel": "InGaAs2", "host": "Al", "guest": null, "share": 0.4, "nitrogen": 1}, "what": "one periodic stack of amorphous AlN and InGaAs₂(001), with two interfaces", "formula": "Al101Ga24In24As40N109", "method": "A stack is periodic, with two abrupt interfaces on InGaAs₂(001), and has no native oxide, interlayer, hydrogen or fixed charge. Both of the channel's faces end in Ga and In. The insulator has just enough extra anions to take the electrons of the faces' cut bonds. The channel is an unstrained, ordered cell of eight atoms, and not a random alloy. The insulator was melted and quenched between the faces by the learned potential PET-MAD, with every mass set to 25 u, under restraints that keep the channel whole, its back bonds free of anions, the anions apart and the film unpolarised. Then r²SCAN relaxed it for up to about eight steps at one k-point, with the channel's inner planes held, and lined up the two sides by the potentials at their atoms. The insulator's edges are medians over 6 cells of the glass alone, which PET-MAD quenched and r²SCAN relaxed. They are from PBE0 with 1/ε∞ of exact exchange, in one snapshot of PET-MAD's zero-point and 300 K vibrations. The channel's edges are HSE06's at r²SCAN's lattice, with the valence edge raised as spin–orbit coupling raises r²SCAN's. The code is our DFT code, but for the channel's lattice and spin–orbit shift and the glass's ε∞, which are VASP's.", "check_against_measurements": {"summary": "This method failed its check, against internal photoemission from one group on 12 channels and photoemission from seven groups on silicon. Between channels, a change in the insulator's conduction edge over the channel's valence edge was 0.68 eV off (root mean square), where 0.5 was allowed and predicting no change gives 0.70. A change of insulator was 0.69 eV off for electrons, against 0.64, and 0.87 for holes, against 0.92. Without silica, both were about twice as far off as predicting no change. Against internal photoemission, the conduction edges of insulators other than silica lay 0.5 eV too low on silicon, on average, and 0.5 eV too high on germanium. Barriers for holes were 0.7 eV too high on average, and Al₂O₃'s and HfO₂'s on silicon 0.9 to 2.3 eV too high. Nine of the alloy channels weren't compared, SiGe among them. The channel's gap, which the barrier for electrons subtracts, is unchecked, as are the density, the permittivity and the bonds.", "properties": {}}, "caveats": ["The potential feels no long-range field, and it sets where the ions near the interface end up, and so the interface's dipole. Melting eight pairs again in r²SCAN moved their mean barriers by up to 0.7 eV, and the standard errors leave that out.", "A stack has a gap if r²SCAN gives it over 0.3 eV at its one k-point. The others are averaged in, and the mean is unsound if they are the majority.", "By our own rule, a cell is partly crystallised if its cations' strongest Bragg peak is over half a perfect crystal's. Glassy ones have 0.15 to 0.4 of it, and some lie between.", "The hybrid's gaps of these glasses can miss those of real films by about 2 eV either way. Silica's is 9.9 eV against a measured 8.9 (Afanas'ev and Stesmans, 2000)."], "this_stack": {"electron_barrier_ev": 1.537, "hole_barrier_ev": 1.581, "r2scan_gap_at_one_k_point_ev": 0.965}, "mean_of_all_stacks": {"electron_barrier_ev": 1.973, "hole_barrier_ev": 1.145, "percent_with_a_gap": 90.0}, "partly_crystallised": false, "strongest_bragg_peak_of_the_cations": 0.116, "mean_atom_of_the_channel_faces": {"bonds_to_insulator_anions": 1.75, "bonds_to_insulator_cations": 0.375, "bonds_along_the_face": 0.0, "share_with_under_four_bonds": 0.312}, "largest_force_left_ev_angstrom": 0.091, "quench_ps": 13.8, "structure_from_learned_potential": {"lattice_angstrom": [[11.782, 0.0, 0.0], [0.0, 11.782, 0.0], [0.0, 0.0, 35.386]], "sites_fractional": [["Ga", 0.9791, 0.998, 0.4071], ["In", 0.2841, 0.2903, 0.4147], ["Ga", 0.995, 0.5307, 0.4213], ["In", 0.2392, 0.759, 0.4295], ["Ga", 0.5019, 0.0175, 0.4087], ["In", 0.7871, 0.303, 0.4118], ["Ga", 0.4943, 0.5124, 0.4373], ["In", 0.749, 0.843, 0.4368], ["As", 0.1146, 0.3875, 0.3774], ["As", 0.3876, 0.1436, 0.3712], ["As", 0.122, 0.8785, 0.3775], ["As", 0.3877, 0.6382, 0.3831], ["As", 0.6119, 0.3953, 0.3799], ["As", 0.8895, 0.1463, 0.3709], ["As", 0.6223, 0.8843, 0.3759], ["As", 0.874, 0.6607, 0.3833], ["Ga", 0.0146, 0.2624, 0.3317], ["In", 0.2518, 0.0039, 0.3329], ["Ga", 0.9996, 0.7513, 0.3353], ["In", 0.2598, 0.5103, 0.3367], ["Ga", 0.5139, 0.2648, 0.3327], ["In", 0.7553, 0.0081, 0.332], ["Ga", 0.4968, 0.7448, 0.3353], ["In", 0.7558, 0.5157, 0.3374], ["As", 0.1151, 0.125, 0.2913], ["As", 0.385, 0.375, 0.2913], ["As", 0.1151, 0.625, 0.2913], ["As", 0.385, 0.875, 0.2913], ["As", 0.6151, 0.125, 0.2913], ["As", 0.885, 0.375, 0.2913], ["As", 0.6151, 0.625, 0.2913], ["As", 0.885, 0.875, 0.2913], ["Ga", 0.0, 0.0, 0.2497], ["In", 0.25, 0.25, 0.2497], ["Ga", 0.0, 0.5, 0.2497], ["In", 0.25, 0.75, 0.2497], ["Ga", 0.5, 0.0, 0.2497], ["In", 0.75, 0.25, 0.2497], ["Ga", 0.5, 0.5, 0.2497], ["In", 0.75, 0.75, 0.2497], ["As", 0.1151, 0.375, 0.2081], ["As", 0.385, 0.125, 0.2081], ["As", 0.1151, 0.875, 0.2081], ["As", 0.385, 0.625, 0.2081], ["As", 0.6151, 0.375, 0.2081], ["As", 0.885, 0.125, 0.2081], ["As", 0.6151, 0.875, 0.2081], ["As", 0.885, 0.625, 0.2081], ["Ga", 0.0, 0.25, 0.1665], ["In", 0.25, 0.0, 0.1665], ["Ga", 0.0, 0.75, 0.1665], ["In", 0.25, 0.5, 0.1665], ["Ga", 0.5, 0.25, 0.1665], ["In", 0.75, 0.0, 0.1665], ["Ga", 0.5, 0.75, 0.1665], ["In", 0.75, 0.5, 0.1665], ["As", 0.1151, 0.125, 0.1249], ["As", 0.385, 0.375, 0.1249], ["As", 0.1151, 0.625, 0.1249], ["As", 0.385, 0.875, 0.1249], ["As", 0.6151, 0.125, 0.1249], ["As", 0.885, 0.375, 0.1249], ["As", 0.6151, 0.625, 0.1249], ["As", 0.885, 0.875, 0.1249], ["Ga", 0.0004, 0.0005, 0.0852], ["In", 0.2451, 0.2562, 0.0821], ["Ga", 0.0053, 0.4999, 0.083], ["In", 0.2477, 0.7503, 0.0856], ["Ga", 0.5076, 0.9981, 0.0828], ["In", 0.7454, 0.2521, 0.0822], ["Ga", 0.5065, 0.4943, 0.0849], ["In", 0.7507, 0.7505, 0.0799], ["As", 0.1376, 0.4002, 0.0367], ["As", 0.3866, 0.1263, 0.0427], ["As", 0.112, 0.873, 0.0461], ["As", 0.3886, 0.6227, 0.0464], ["As", 0.6237, 0.3883, 0.039], ["As", 0.8958, 0.1313, 0.0411], ["As", 0.6333, 0.8957, 0.0361], ["As", 0.8904, 0.6151, 0.0413], ["Ga", 0.9777, 0.303, 0.0087], ["In", 0.259, 0.9849, 0.0058], ["Ga", 0.0156, 0.7338, 0.0016], ["In", 0.2736, 0.5612, 0.987], ["Ga", 0.5031, 0.257, 0.0051], ["In", 0.8462, 0.9853, 0.9879], ["Ga", 0.4723, 0.7848, 0.0157], ["In", 0.7711, 0.4992, 0.9904], ["Al", 0.9348, 0.9164, 0.5658], ["Al", 0.9771, 0.2196, 0.7741], ["Al", 0.5198, 0.5457, 0.6234], ["N", 0.7386, 0.0526, 0.5127], ["N", 0.4805, 0.907, 0.6904], ["N", 0.1793, 0.026, 0.7123], ["N", 0.6339, 0.6616, 0.6253], ["Al", 0.0739, 0.4763, 0.5356], ["N", 0.4181, 0.4794, 0.7276], ["N", 0.9923, 0.3536, 0.8072], ["Al", 0.2972, 0.5532, 0.6979], ["Al", 0.1563, 0.5511, 0.7677], ["N", 0.8862, 0.3669, 0.9731], ["Al", 0.2293, 0.8026, 0.9527], ["Al", 0.6251, 0.17, 0.6346], ["Al", 0.7165, 0.8897, 0.5237], ["N", 0.7021, 0.9655, 0.799], ["Al", 0.8116, 0.8471, 0.7925], ["Al", 0.9339, 0.4805, 0.6419], ["N", 0.8377, 0.0087, 0.5954], ["Al", 0.8893, 0.6983, 0.5453], ["Al", 0.1814, 0.9258, 0.5202], ["Al", 0.0425, 0.0306, 0.682], ["N", 0.3626, 0.8376, 0.9824], ["N", 0.8765, 0.5297, 0.7495], ["Al", 0.3967, 0.3222, 0.4901], ["N", 0.1486, 0.0284, 0.878], ["N", 0.6463, 0.6057, 0.874], ["Al", 0.7824, 0.3797, 0.4913], ["N", 0.9215, 0.4117, 0.5236], ["Al", 0.3605, 0.1726, 0.784], ["N", 0.248, 0.4792, 0.8016], ["Al", 0.9108, 0.3297, 0.9243], ["N", 0.6617, 0.1279, 0.9001], ["Al", 0.1606, 0.8441, 0.7098], ["N", 0.3104, 0.3658, 0.9024], ["Al", 0.2573, 0.3201, 0.5657], ["Al", 0.112, 0.7224, 0.5739], ["N", 0.8959, 0.9733, 0.4518], ["N", 0.3963, 0.0081, 0.5953], ["Al", 0.9046, 0.2122, 0.6874], ["N", 0.8537, 0.4024, 0.684], ["N", 0.8988, 0.6426, 0.9032], ["Al", 0.6968, 0.5948, 0.8207], ["N", 0.3826, 0.5987, 0.8617], ["Al", 0.3539, 0.516, 0.5486], ["Al", 0.7629, 0.1157, 0.5598], ["Al", 0.9438, 0.5179, 0.7975], ["N", 0.6414, 0.0521, 0.7229], ["Al", 0.5882, 0.8452, 0.8007], ["Al", 0.3275, 0.7381, 0.5142], ["Al", 0.0588, 0.6505, 0.9121], ["N", 0.7106, 0.7254, 0.7945], ["N", 0.52, 0.8198, 0.8447], ["Al", 0.3017, 0.7011, 0.6405], ["Al", 0.4759, 0.9002, 0.4891], ["N", 0.3888, 0.7849, 0.4673], ["N", 0.0005, 0.1924, 0.4874], ["N", 0.5094, 0.2147, 0.5019], ["N", 0.1524, 0.4916, 0.7205], ["N", 0.4662, 0.7879, 0.5352], ["Al", 0.8821, 0.8854, 0.6962], ["Al", 0.9971, 0.1116, 0.8938], ["N", 0.0379, 0.2592, 0.907], ["N", 0.3647, 0.4246, 0.4508], ["N", 0.4118, 0.788, 0.616], ["Al", 0.5582, 0.5314, 0.7489], ["N", 0.2983, 0.8359, 0.9052], ["Al", 0.8582, 0.1158, 0.4779], ["N", 0.5776, 0.5035, 0.8011], ["N", 0.1733, 0.1972, 0.545], ["Al", 0.2582, 0.0072, 0.9167], ["Al", 0.5964, 0.3416, 0.7945], ["N", 0.2921, 0.2095, 0.469], ["N", 0.8896, 0.2113, 0.5686], ["N", 0.8224, 0.4422, 0.6067], ["Al", 0.1364, 0.2653, 0.6403], ["N", 0.4251, 0.1287, 0.7384], ["N", 0.0728, 0.1023, 0.7972], ["Al", 0.9483, 0.0242, 0.8156], ["Al", 0.5271, 0.1316, 0.926], ["Al", 0.1732, 0.8595, 0.8725], ["Al", 0.7525, 0.1132, 0.8197], ["N", 0.8775, 0.6355, 0.6478], ["N", 0.136, 0.6761, 0.9648], ["Al", 0.0032, 0.7406, 0.6386], ["Al", 0.7842, 0.0183, 0.8969], ["N", 0.0628, 0.6237, 0.7993], ["Al", 0.8444, 0.3569, 0.8371], ["Al", 0.1577, 0.3386, 0.8062], ["N", 0.23, 0.8083, 0.5524], ["N", 0.2771, 0.2271, 0.608], ["N", 0.5223, 0.7679, 0.9187], ["N", 0.0078, 0.2852, 0.7263], ["N", 0.7506, 0.2313, 0.4665], ["N", 0.5065, 0.2321, 0.6695], ["Al", 0.8333, 0.3638, 0.5623], ["Al", 0.4525, 0.9245, 0.6386], ["N", 0.8426, 0.8256, 0.7417], ["N", 0.1497, 0.6718, 0.6237], ["Al", 0.1591, 0.0129, 0.765], ["Al", 0.5528, 0.0235, 0.583], ["N", 0.7506, 0.8508, 0.666], ["Al", 0.3081, 0.8727, 0.7948], ["N", 0.9128, 0.82, 0.9699], ["N", 0.1184, 0.83, 0.4817], ["Al", 0.7443, 0.3703, 0.645], ["N", 0.3253, 0.0073, 0.5215], ["Al", 0.3812, 0.3168, 0.8549], ["N", 0.0327, 0.8591, 0.677], ["N", 0.8957, 0.0476, 0.7047], ["N", 0.8013, 0.3709, 0.8906], ["Al", 0.9773, 0.9008, 0.4917], ["Al", 0.7277, 0.9153, 0.6157], ["N", 0.2835, 0.7298, 0.697], ["Al", 0.1887, 0.104, 0.834], ["Al", 0.4097, 0.7542, 0.8732], ["Al", 0.3642, 0.2452, 0.649], ["N", 0.5256, 0.369, 0.878], ["Al", 0.636, 0.9508, 0.6819], ["N", 0.4232, 0.5316, 0.9429], ["Al", 0.8908, 0.145, 0.6172], ["N", 0.2021, 0.4651, 0.5718], ["Al", 0.0811, 0.7784, 0.8001], ["Al", 0.2335, 0.4994, 0.4695], ["N", 0.2733, 0.5962, 0.509], ["N", 0.4089, 0.0349, 0.9279], ["N", 0.4423, 0.2965, 0.8039], ["Al", 0.4071, 0.8003, 0.7174], ["Al", 0.6288, 0.5366, 0.5342], ["Al", 0.5202, 0.5207, 0.8538], ["Al", 0.4518, 0.3771, 0.9266], ["N", 0.0188, 0.1584, 0.6493], ["Al", 0.0188, 0.1516, 0.5399], ["N", 0.3426, 0.5433, 0.6468], ["N", 0.6851, 0.3834, 0.535], ["N", 0.1636, 0.8541, 0.7627], ["Al", 0.7655, 0.5923, 0.6029], ["N", 0.6018, 0.4367, 0.6507], ["Al", 0.9105, 0.7935, 0.8722], ["Al", 0.5328, 0.7085, 0.4863], ["N", 0.8659, 0.8385, 0.5226], ["Al", 0.2818, 0.1447, 0.7151], ["N", 0.0357, 0.6313, 0.5357], ["N", 0.5082, 0.2611, 0.9545], ["N", 0.7485, 0.6308, 0.5531], ["N", 0.9488, 0.8563, 0.8217], ["Al", 0.9885, 0.352, 0.4807], ["N", 0.6322, 0.8305, 0.4835], ["N", 0.9125, 0.0314, 0.9317], ["N", 0.7724, 0.2118, 0.6488], ["N", 0.3967, 0.3624, 0.5417], ["Al", 0.6294, 0.7791, 0.8797], ["N", 0.0387, 0.9932, 0.5346], ["N", 0.0788, 0.4158, 0.6431], ["Al", 0.1867, 0.5137, 0.6213], ["Al", 0.1619, 0.3302, 0.7195], ["Al", 0.3091, 0.5264, 0.9017], ["Al", 0.5226, 0.3897, 0.691], ["N", 0.2277, 0.2549, 0.8443], ["N", 0.2459, 0.2596, 0.6822], ["Al", 0.9744, 0.4422, 0.717], ["N", 0.4482, 0.8568, 0.7654], ["Al", 0.786, 0.033, 0.7455], ["N", 0.7069, 0.2686, 0.8254], ["Al", 0.4956, 0.989, 0.7371], ["Al", 0.4313, 0.8809, 0.9353], ["Al", 0.5595, 0.6259, 0.9345], ["Al", 0.1607, 0.2327, 0.4937], ["N", 0.6212, 0.3504, 0.7363], ["Al", 0.7847, 0.6775, 0.748], ["N", 0.8566, 0.1208, 0.7808], ["Al", 0.5517, 0.7341, 0.5811], ["Al", 0.1688, 0.3186, 0.8892], ["N", 0.1619, 0.5616, 0.8868], ["N", 0.6391, 0.8855, 0.5722], ["N", 0.7012, 0.6278, 0.9567], ["Al", 0.7265, 0.6896, 0.6665], ["N", 0.6731, 0.6029, 0.7179], ["N", 0.2434, 0.2749, 0.7617], ["Al", 0.8094, 0.7328, 0.9373], ["Al", 0.5635, 0.1909, 0.718], ["Al", 0.7551, 0.4606, 0.7203], ["N", 0.6141, 0.1724, 0.5795], ["Al", 0.63, 0.1357, 0.483], ["N", 0.0486, 0.8089, 0.8984], ["N", 0.6005, 0.0096, 0.6352], ["N", 0.5702, 0.5606, 0.4829], ["N", 0.292, 0.0348, 0.8003], ["N", 0.9719, 0.7851, 0.5894], ["Al", 0.3933, 0.1081, 0.4876], ["Al", 0.2913, 0.103, 0.5687], ["Al", 0.2259, 0.6066, 0.8391], ["N", 0.2257, 0.7789, 0.8308], ["N", 0.4973, 0.5703, 0.5702], ["N", 0.1369, 0.3928, 0.4919], ["Al", 0.0139, 0.9092, 0.9381], ["Al", 0.365, 0.8661, 0.5708], ["N", 0.1617, 0.95, 0.9557], ["Al", 0.555, 0.2903, 0.5451], ["N", 0.7702, 0.8462, 0.8954], ["Al", 0.1143, 0.6754, 0.4932], ["N", 0.8891, 0.4196, 0.4462], ["Al", 0.7952, 0.5358, 0.884], ["N", 0.5091, 0.0322, 0.461], ["Al", 0.354, 0.3981, 0.7716], ["N", 0.1271, 0.5998, 0.4468], ["N", 0.8278, 0.5155, 0.8315], ["N", 0.8753, 0.0816, 0.858], ["Al", 0.6664, 0.2791, 0.8786]]}, "structure_after_r2scan": {"lattice_angstrom": [[11.782, 0.0, 0.0], [0.0, 11.782, 0.0], [0.0, 0.0, 35.386]], "sites_fractional": [["Ga", 0.9691, 0.9852, 0.4068], ["In", 0.2718, 0.2774, 0.4126], ["Ga", 0.9832, 0.5132, 0.4197], ["In", 0.2241, 0.7407, 0.4282], ["Ga", 0.4912, 0.003, 0.4059], ["In", 0.7758, 0.2866, 0.4097], ["Ga", 0.4803, 0.4987, 0.4367], ["In", 0.7355, 0.8291, 0.4375], ["As", 0.1066, 0.3792, 0.3757], ["As", 0.384, 0.1377, 0.3694], ["As", 0.1148, 0.8695, 0.3771], ["As", 0.3815, 0.6303, 0.3819], ["As", 0.6029, 0.3877, 0.3793], ["As", 0.8872, 0.1363, 0.3699], ["As", 0.6166, 0.872, 0.3748], ["As", 0.8681, 0.6522, 0.3829], ["Ga", 0.009, 0.2562, 0.3309], ["In", 0.2456, 0.9971, 0.3333], ["Ga", 0.9933, 0.7458, 0.3352], ["In", 0.2544, 0.5044, 0.3366], ["Ga", 0.5107, 0.261, 0.3322], ["In", 0.7489, 0.0008, 0.3324], ["Ga", 0.491, 0.739, 0.3348], ["In", 0.7492, 0.5101, 0.3383], ["As", 0.1151, 0.125, 0.2913], ["As", 0.385, 0.375, 0.2913], ["As", 0.1151, 0.625, 0.2913], ["As", 0.385, 0.875, 0.2913], ["As", 0.6151, 0.125, 0.2913], ["As", 0.885, 0.375, 0.2913], ["As", 0.6151, 0.625, 0.2913], ["As", 0.885, 0.875, 0.2913], ["Ga", 0.0, 0.0, 0.2497], ["In", 0.25, 0.25, 0.2497], ["Ga", 0.0, 0.5, 0.2497], ["In", 0.25, 0.75, 0.2497], ["Ga", 0.5, 0.0, 0.2497], ["In", 0.75, 0.25, 0.2497], ["Ga", 0.5, 0.5, 0.2497], ["In", 0.75, 0.75, 0.2497], ["As", 0.1151, 0.375, 0.2081], ["As", 0.385, 0.125, 0.2081], ["As", 0.1151, 0.875, 0.2081], ["As", 0.385, 0.625, 0.2081], ["As", 0.6151, 0.375, 0.2081], ["As", 0.885, 0.125, 0.2081], ["As", 0.6151, 0.875, 0.2081], ["As", 0.885, 0.625, 0.2081], ["Ga", 0.0, 0.25, 0.1665], ["In", 0.25, 0.0, 0.1665], ["Ga", 0.0, 0.75, 0.1665], ["In", 0.25, 0.5, 0.1665], ["Ga", 0.5, 0.25, 0.1665], ["In", 0.75, 0.0, 0.1665], ["Ga", 0.5, 0.75, 0.1665], ["In", 0.75, 0.5, 0.1665], ["As", 0.1151, 0.125, 0.1249], ["As", 0.385, 0.375, 0.1249], ["As", 0.1151, 0.625, 0.1249], ["As", 0.385, 0.875, 0.1249], ["As", 0.6151, 0.125, 0.1249], ["As", 0.885, 0.375, 0.1249], ["As", 0.6151, 0.625, 0.1249], ["As", 0.885, 0.875, 0.1249], ["Ga", 0.0015, 0.9982, 0.0843], ["In", 0.2474, 0.2527, 0.0814], ["Ga", 0.0049, 0.4975, 0.0827], ["In", 0.2489, 0.7485, 0.0849], ["Ga", 0.5058, 0.9976, 0.0821], ["In", 0.7488, 0.2474, 0.0815], ["Ga", 0.5057, 0.4932, 0.0843], ["In", 0.7507, 0.7487, 0.0797], ["As", 0.1317, 0.391, 0.035], ["As", 0.3783, 0.1147, 0.0405], ["As", 0.1034, 0.8613, 0.0448], ["As", 0.3824, 0.6137, 0.0445], ["As", 0.6174, 0.3781, 0.0382], ["As", 0.8916, 0.1201, 0.0387], ["As", 0.6269, 0.8882, 0.0341], ["As", 0.8817, 0.6046, 0.0408], ["Ga", 0.9691, 0.2932, 0.0065], ["In", 0.2482, 0.9711, 0.003], ["Ga", 0.0041, 0.7193, 0.9998], ["In", 0.2573, 0.5425, 0.987], ["Ga", 0.495, 0.2464, 0.004], ["In", 0.8277, 0.9671, 0.9868], ["Ga", 0.4636, 0.775, 0.0133], ["In", 0.7603, 0.4862, 0.9896], ["Al", 0.9149, 0.8948, 0.5636], ["Al", 0.9589, 0.1951, 0.7721], ["Al", 0.5026, 0.5198, 0.621], ["N", 0.7196, 0.0332, 0.5098], ["N", 0.4593, 0.8808, 0.6888], ["N", 0.1579, 0.0, 0.7098], ["N", 0.6145, 0.637, 0.6232], ["Al", 0.0552, 0.4555, 0.5331], ["N", 0.3983, 0.4533, 0.7253], ["N", 0.9748, 0.33, 0.8048], ["Al", 0.2758, 0.5248, 0.6959], ["Al", 0.1368, 0.5277, 0.7655], ["N", 0.8781, 0.3574, 0.9706], ["Al", 0.2154, 0.785, 0.9514], ["Al", 0.6034, 0.1453, 0.6325], ["Al", 0.6967, 0.8701, 0.5223], ["N", 0.6852, 0.9412, 0.7941], ["Al", 0.7932, 0.8198, 0.7885], ["Al", 0.913, 0.4559, 0.64], ["N", 0.816, 0.9856, 0.5926], ["Al", 0.8706, 0.6781, 0.5434], ["Al", 0.1636, 0.9058, 0.5179], ["Al", 0.0192, 0.0062, 0.6803], ["N", 0.3503, 0.8234, 0.9801], ["N", 0.8555, 0.5011, 0.7465], ["Al", 0.3792, 0.3038, 0.488], ["N", 0.1299, 0.0055, 0.8757], ["N", 0.6329, 0.5848, 0.8702], ["Al", 0.7656, 0.3595, 0.4897], ["N", 0.9026, 0.3895, 0.5209], ["Al", 0.3397, 0.1486, 0.782], ["N", 0.2302, 0.4582, 0.7997], ["Al", 0.8949, 0.3105, 0.9224], ["N", 0.6435, 0.1065, 0.8984], ["Al", 0.1384, 0.8206, 0.7076], ["N", 0.2928, 0.3451, 0.9004], ["Al", 0.2372, 0.298, 0.5642], ["Al", 0.0927, 0.7005, 0.5715], ["N", 0.8794, 0.956, 0.4497], ["N", 0.3745, 0.982, 0.5931], ["Al", 0.8825, 0.1883, 0.6851], ["N", 0.8339, 0.3743, 0.6815], ["N", 0.8807, 0.6221, 0.9012], ["Al", 0.6787, 0.5709, 0.8178], ["N", 0.3666, 0.5767, 0.8603], ["Al", 0.3344, 0.4934, 0.547], ["Al", 0.7412, 0.0934, 0.5576], ["Al", 0.9238, 0.4931, 0.7944], ["N", 0.6187, 0.0288, 0.7204], ["Al", 0.5699, 0.8197, 0.7984], ["Al", 0.3091, 0.7172, 0.5124], ["Al", 0.0415, 0.6324, 0.9108], ["N", 0.6893, 0.7002, 0.7908], ["N", 0.5041, 0.7973, 0.8431], ["Al", 0.2803, 0.6751, 0.6394], ["Al", 0.4554, 0.882, 0.4863], ["N", 0.3687, 0.7657, 0.4659], ["N", 0.984, 0.172, 0.4846], ["N", 0.4918, 0.1965, 0.4984], ["N", 0.1306, 0.4642, 0.7189], ["N", 0.4466, 0.7632, 0.534], ["Al", 0.8607, 0.8604, 0.6944], ["Al", 0.9774, 0.0882, 0.8916], ["N", 0.0196, 0.2355, 0.9048], ["N", 0.3504, 0.409, 0.4486], ["N", 0.3911, 0.7622, 0.6151], ["Al", 0.5399, 0.5027, 0.7465], ["N", 0.2821, 0.817, 0.903], ["Al", 0.8408, 0.0975, 0.4759], ["N", 0.5587, 0.4788, 0.7989], ["N", 0.1548, 0.1762, 0.5426], ["Al", 0.2404, 0.9859, 0.9141], ["Al", 0.5775, 0.3178, 0.7933], ["N", 0.2744, 0.1923, 0.4658], ["N", 0.8696, 0.1878, 0.5658], ["N", 0.8026, 0.4185, 0.6044], ["Al", 0.1138, 0.2409, 0.6389], ["N", 0.4033, 0.1034, 0.7363], ["N", 0.0524, 0.0762, 0.795], ["Al", 0.9277, 0.9989, 0.8135], ["Al", 0.5104, 0.1126, 0.925], ["Al", 0.1552, 0.8361, 0.8705], ["Al", 0.7347, 0.0897, 0.8178], ["N", 0.8565, 0.6111, 0.645], ["N", 0.1221, 0.6594, 0.9634], ["Al", 0.9818, 0.7171, 0.636], ["Al", 0.7652, 0.9962, 0.8955], ["N", 0.0402, 0.6001, 0.7955], ["Al", 0.8271, 0.3336, 0.8349], ["Al", 0.1395, 0.3168, 0.8051], ["N", 0.2105, 0.7879, 0.55], ["N", 0.2569, 0.2032, 0.6059], ["N", 0.5036, 0.7459, 0.9168], ["N", 0.9879, 0.2577, 0.7238], ["N", 0.7341, 0.2127, 0.4634], ["N", 0.4839, 0.2074, 0.6675], ["Al", 0.8152, 0.3403, 0.5602], ["Al", 0.4308, 0.8998, 0.6372], ["N", 0.8288, 0.7905, 0.7385], ["N", 0.1292, 0.6487, 0.6209], ["Al", 0.1385, 0.987, 0.7629], ["Al", 0.5312, 0.9985, 0.5815], ["N", 0.7292, 0.8275, 0.6637], ["Al", 0.2874, 0.8485, 0.7927], ["N", 0.897, 0.8011, 0.9683], ["N", 0.0993, 0.8118, 0.4792], ["Al", 0.7244, 0.3446, 0.6422], ["N", 0.3058, 0.9907, 0.5181], ["Al", 0.3641, 0.2955, 0.8528], ["N", 0.0115, 0.8364, 0.6743], ["N", 0.8722, 0.0224, 0.7028], ["N", 0.7852, 0.3494, 0.8882], ["Al", 0.9594, 0.8816, 0.4901], ["Al", 0.7069, 0.8929, 0.6138], ["N", 0.2615, 0.7036, 0.6952], ["Al", 0.1685, 0.08, 0.8315], ["Al", 0.3947, 0.732, 0.8723], ["Al", 0.342, 0.2218, 0.6472], ["N", 0.5078, 0.3479, 0.8759], ["Al", 0.6145, 0.9265, 0.68], ["N", 0.4029, 0.5114, 0.9423], ["Al", 0.8698, 0.121, 0.6146], ["N", 0.1822, 0.4432, 0.5692], ["Al", 0.0599, 0.7537, 0.7976], ["Al", 0.2173, 0.481, 0.4679], ["N", 0.2553, 0.576, 0.5076], ["N", 0.3909, 0.0175, 0.9253], ["N", 0.4235, 0.2723, 0.8018], ["Al", 0.3851, 0.7744, 0.7159], ["Al", 0.6119, 0.5133, 0.5331], ["Al", 0.5048, 0.4998, 0.8524], ["Al", 0.4341, 0.3577, 0.9249], ["N", 0.9965, 0.1332, 0.647], ["Al", 0.0009, 0.1302, 0.5376], ["N", 0.3186, 0.5165, 0.6446], ["N", 0.6667, 0.3597, 0.5326], ["N", 0.1437, 0.829, 0.7605], ["Al", 0.7477, 0.5694, 0.6011], ["N", 0.5818, 0.4095, 0.6477], ["Al", 0.8915, 0.7726, 0.8703], ["Al", 0.5161, 0.6903, 0.4879], ["N", 0.8458, 0.8172, 0.5196], ["Al", 0.261, 0.1174, 0.7128], ["N", 0.0163, 0.6105, 0.5328], ["N", 0.4949, 0.2441, 0.9531], ["N", 0.7311, 0.608, 0.5512], ["N", 0.9277, 0.832, 0.8192], ["Al", 0.9715, 0.3314, 0.4783], ["N", 0.6115, 0.8135, 0.4818], ["N", 0.8937, 0.0105, 0.9299], ["N", 0.7511, 0.1866, 0.6458], ["N", 0.3769, 0.3391, 0.5399], ["Al", 0.6133, 0.7527, 0.8778], ["N", 0.0198, 0.9719, 0.5326], ["N", 0.0574, 0.3914, 0.64], ["Al", 0.1654, 0.4897, 0.619], ["Al", 0.1418, 0.3029, 0.7186], ["Al", 0.2901, 0.5065, 0.9005], ["Al", 0.5026, 0.3642, 0.6882], ["N", 0.2106, 0.2307, 0.8425], ["N", 0.2237, 0.2329, 0.6804], ["Al", 0.9541, 0.4141, 0.7151], ["N", 0.4271, 0.8308, 0.7636], ["Al", 0.7617, 0.0132, 0.7442], ["N", 0.6888, 0.2449, 0.8236], ["Al", 0.4746, 0.9633, 0.7354], ["Al", 0.4156, 0.8634, 0.9327], ["Al", 0.5364, 0.6087, 0.9374], ["Al", 0.1439, 0.2138, 0.4916], ["N", 0.6009, 0.3268, 0.7336], ["Al", 0.7663, 0.6474, 0.7454], ["N", 0.837, 0.0995, 0.7787], ["Al", 0.5332, 0.7098, 0.5797], ["Al", 0.1545, 0.2869, 0.8884], ["N", 0.1459, 0.5468, 0.8853], ["N", 0.6188, 0.863, 0.5702], ["N", 0.6815, 0.6122, 0.9563], ["Al", 0.7061, 0.6658, 0.6647], ["N", 0.6532, 0.5757, 0.715], ["N", 0.2238, 0.2515, 0.7606], ["Al", 0.7922, 0.7131, 0.9359], ["Al", 0.5398, 0.1661, 0.7159], ["Al", 0.7347, 0.4334, 0.7175], ["N", 0.592, 0.1474, 0.577], ["Al", 0.6125, 0.1179, 0.4803], ["N", 0.0294, 0.7895, 0.8965], ["N", 0.5784, 0.9853, 0.6333], ["N", 0.555, 0.5434, 0.4821], ["N", 0.2708, 0.0105, 0.7977], ["N", 0.9513, 0.7622, 0.5866], ["Al", 0.3748, 0.0902, 0.4847], ["Al", 0.2733, 0.0805, 0.566], ["Al", 0.2112, 0.5863, 0.8379], ["N", 0.2049, 0.755, 0.8285], ["N", 0.4792, 0.5459, 0.5683], ["N", 0.1191, 0.3737, 0.4892], ["Al", 0.9972, 0.8895, 0.9365], ["Al", 0.3451, 0.8377, 0.5706], ["N", 0.1455, 0.9314, 0.9535], ["Al", 0.5353, 0.2672, 0.5428], ["N", 0.7519, 0.8247, 0.8937], ["Al", 0.0963, 0.6573, 0.4912], ["N", 0.8758, 0.4023, 0.4435], ["Al", 0.7795, 0.5148, 0.8806], ["N", 0.4896, 0.013, 0.458], ["Al", 0.3348, 0.3741, 0.7698], ["N", 0.1143, 0.5828, 0.4444], ["N", 0.8093, 0.491, 0.8284], ["N", 0.8555, 0.0568, 0.8558], ["Al", 0.6496, 0.2575, 0.8769]]}, "definitions": "The barrier for holes is the channel's valence edge less the insulator's, and that for electrons is the insulator's conduction edge less the channel's. By our own rule, the glass's valence edge passes over one filled level for every 20 anions, which in oxides usually puts it 0.2 to 0.7 eV under the highest, and with nitrogen can put it further. Its conduction edge passes over up to as many empty levels that are spread over fewer than ten atoms.", "run_times": ["r²SCAN and HSE06 on the channel's crystal in our DFT code (8 atoms): 279 s on 16 vCPUs (AMD EPYC).", "melt, quench and vibrations of the glass with PET-MAD, 6 runs (142 atoms): 3,089 to 3,964 s each on 4 vCPUs (AMD EPYC).", "r²SCAN relaxation of the glass in our DFT code, 6 runs (142 atoms): 77 to 174 s each on 16 vCPUs (AMD EPYC, Intel Xeon).", "levels of the glass in our DFT code, once with HSE06 and twice with dielectric-dependent PBE0, 6 runs (142 atoms): 147 to 551 s each on 16 vCPUs (AMD EPYC, Intel Xeon).", "melt and quench of the insulator on the channel with PET-MAD, 10 runs (298 atoms): 671 to 1,492 s each on 16 vCPUs (AMD EPYC, Intel Xeon).", "r²SCAN relaxation of the stack in our DFT code, 10 runs (298 atoms): 387 to 1,276 s each on 16 vCPUs (Intel Xeon)."]}